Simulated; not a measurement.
{"formula": "Pd3AuZn6", "space_group": "P2_1/m", "property": "plasma frequency and Fermi velocity", "method": {"name": "r²SCAN", "program": "The DFT code and BoltzTraP2 26.3.1", "known_error": "In our tests on 28 metals, its plasma frequencies missed the measured ones by 13% in the median and were mostly too high, most of all in the magnets Fe and FeSn, at 1.7 and 2.6 times the measured."}, "notes": ["BoltzTraP2 interpolated the bands from 11522 irreducible k-points. The sums over the Fermi surface are at 300 K, without spin–orbit coupling. The plasma frequency is Drude's, unscreened. All electrons are taken to have one mean free path λ, which isn't calculated. Correlations that make electrons heavier are left out."], "values": {"plasma_frequency_eV": 6.24, "rms_fermi_velocity_1e5_m_per_s": 8.44, "resistivity_times_mean_free_path_1e-16_ohm_m2": 11.3, "lowest_plasma_frequency_eV": 4.91, "highest_plasma_frequency_eV": 7.67, "resistivity_times_mean_free_path_along_best_axis_1e-16_ohm_m2": 8.11, "resistivity_times_mean_free_path_along_worst_axis_1e-16_ohm_m2": 15.8}, "structure": {"cell": {"a": 7.255, "b": 4.442, "c": 9.56, "beta": 111.41}, "sites": [["Pd", "2e", 0.0802, 0.25, 0.2156], ["Pd", "2e", 0.2988, 0.25, 0.0188], ["Pd", "2e", 0.6705, 0.25, 0.6287], ["Au", "2e", 0.8767, 0.25, 0.4231], ["Zn", "2e", 0.0766, 0.25, 0.7274], ["Zn", "2e", 0.2859, 0.25, 0.5134], ["Zn", "2e", 0.4799, 0.25, 0.32], ["Zn", "2e", 0.4984, 0.25, 0.8313], ["Zn", "2e", 0.6922, 0.25, 0.128], ["Zn", "2e", 0.8916, 0.25, 0.9255]], "relaxed_in": "r²SCAN", "starting_structure": "a calculated one from the Alexandria database"}, "ground_state": {"method": "r²SCAN", "program": "dft", "energy_above_hull_meV_per_atom": 27, "magnetic_order": "none"}, "notes_on_the_results": {"notes": ["The plasma frequency is 7.67 eV along b, 5.84 at 7° from [101] and 4.91 at 10° from [10−1], with a root mean square of 6.24. On their own k-mesh, these sums have 0.30 states per eV and atom at the Fermi level.", "The resistivity times λ is 8.11 × 10⁻¹⁶ Ω m² along b, 12.7 at 6° from [101] and 15.8 at 11° from [10−1], with a harmonic mean of 11.3."]}, "run_times": {"this_property": ["r²SCAN single point with band energies, 31 runs (20 atoms, 168 k-points): from 32 s (bands at 540 k-points) to 3.5 min (bands at 746 k-points) on 16 vCPUs, summing to 42 min.", "BoltzTraP2, band interpolation and Boltzmann transport, 4 runs (20 atoms, 12 bands): from 8 s (80 irreducible k-points) to 20 s (1,492 irreducible k-points) on 4 vCPUs (AMD EPYC), summing to 58 s.", "BoltzTraP2, band interpolation and Boltzmann transport, 2 runs (20 atoms, 12 bands): 53 s (4,090 irreducible k-points) and 7.0 min (11,522 irreducible k-points) on 32 vCPUs (AMD EPYC).", "Together these used 15 vCPU-hours."]}}